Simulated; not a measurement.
{"formula": "Sr2CaZn2Ge2", "space_group": "R-3m", "property": "one free layer's structure and bands, and the energy to peel it off the crystal", "method": {"name": "r²SCAN+rVV10", "program": "dft", "known_error": "Layers with moments or a Hubbard U are all but untested against measurement, and in our tests of r²SCAN+rVV10 on others its exfoliation energies lay within the wide scatter of measurements for three crystals and 35% under the one measurement for a fourth, and of gapless layers only graphene has been compared, whose work function it put 0.3 eV too low."}, "notes": ["The layer's values leave out spin–orbit coupling.", "r²SCAN can give a metal moments that the real one lacks, so the layer's may be false, and so may the bands that it has with them.", "The layer was relaxed with about 14 Å of vacuum between its images, keeping its symmetry, and wasn't tested for distortions or unstable vibrations. Its cell is converged to about 0.3% by its stress, with any steps made between relaxations in fixed cells.", "The space group and the ground state are the bulk crystal's, as are the sizes of the errors in the later notes, though their warnings about the method hold for the layer too."], "caution": "Some of these results are doubtful; see the notes after them.", "values": {"exfoliation_energy_meV_per_Å2": 57.2, "exfoliation_energy_meV_per_atom": 130, "layer_band_gap_eV": 0.0, "layer_band_overlap_eV": 0.14, "layer_work_function_eV": 3.1, "layer_magnetic_order": "ferromagnetic", "layer_net_moment_μB_per_formula_unit": 1.88, "layer_thickness_between_outermost_nuclei_Å": 8.41, "layer_strain_when_freed_percent": 0.2, "layer_spacing_in_the_crystal_Å": 12.23, "shortest_contact_between_layers_Å": 4.47}, "structure": {"free_layer": {"layer_group_in_its_standard_setting": "p-3m1", "cell": {"a": 4.287, "b": 4.287, "gamma": 120.0}, "columns": ["element", "x", "y", "height_Å", "moment_within_its_sphere_μB"], "atoms": [["Sr", 0.0, 0.0, -4.205, 0.12], ["Sr", 0.0, 0.0, 4.205, 0.12], ["Ca", 0.0, 0.0, 0.0, 0.06], ["Zn", 0.6667, 0.3333, -2.072, 0.03], ["Zn", 0.3333, 0.6667, 2.072, 0.03], ["Ge", 0.3333, 0.6667, -2.051, 0.02], ["Ge", 0.6667, 0.3333, 2.051, 0.02]], "relaxed_in": "r²SCAN+rVV10"}, "bulk_crystal": {"cell": {"a": 4.28, "c": 36.688}, "sites": [["Sr", "6c", 0, 0, 0.116], ["Ca", "3a", 0, 0, 0], ["Zn", "6c", 0, 0, 0.3887], ["Ge", "6c", 0, 0, 0.2772]], "relaxed_in": "r²SCAN+rVV10", "starting_structure": "a calculated one from the Alexandria database"}}, "ground_state": {"method": "r²SCAN+rVV10", "program": "dft", "energy_above_hull_meV_per_atom": 88, "magnetic_order": "none"}, "notes_on_the_results": {"notes": ["Those differ slightly, which adds to the error of any difference between the runs, and can by itself fail a check.", "The layer's bands overlap only slightly, and the method makes gaps too narrow, so the real layer may have one.", "Unlike the crystal, the free layer has moments, from a start with parallel spins, which alone was tried.", "The shortest contact between the crystal's layers is Sr–Sr, which may be partly a chemical bond, unlike those in the van der Waals crystals of our tests."]}, "run_times": {"this_property": ["r²SCAN+rVV10 single point, 5 runs (7 atoms, 1,014 k-points): 14 to 31 s each on 16 vCPUs (Intel Xeon), summing to 1.9 min.", "r²SCAN+rVV10 single point, 4 runs (7 atoms, 169 k-points, cell with vacuum): from 40 s to 87 s (spin-polarised) on 4 vCPUs (Intel Xeon), summing to 4.8 min.", "r²SCAN+rVV10 relaxation in a fixed cell, 3 runs (7 atoms, 169 k-points, spin-polarised, cell with vacuum): from 36 s (2 steps) to 1.7 min (5 steps) on 16 vCPUs (Intel Xeon), summing to 3.1 min.", "r²SCAN+rVV10 single point with band energies, 4 runs (7 atoms, 169 k-points, spin-polarised, cell with vacuum): from 28 s (bands at 15 k-points) to 47 s (bands at 99 k-points) on 16 vCPUs (Intel Xeon), summing to 2.5 min.", "Together these used 2.4 vCPU-hours."]}}